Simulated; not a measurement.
{"formula": "Zr5CuAl2", "space_group": "Pbam", "property": "plasma frequency and Fermi velocity", "method": {"name": "r²SCAN", "program": "The DFT code and BoltzTraP2 26.3.1", "known_error": "In our tests on 28 metals, its plasma frequencies missed the measured ones by 13% in the median and were mostly too high, most of all in the magnets Fe and FeSn, at 1.7 and 2.6 times the measured."}, "notes": ["BoltzTraP2 interpolated the bands from 2004 irreducible k-points. The sums over the Fermi surface are at 300 K, without spin–orbit coupling. The plasma frequency is Drude's, unscreened. All electrons are taken to have one mean free path λ, which isn't calculated. Correlations that make electrons heavier are left out."], "values": {"plasma_frequency_eV": 2.16, "rms_fermi_velocity_1e5_m_per_s": 2.03, "resistivity_times_mean_free_path_1e-16_ohm_m2": 23.0, "lowest_plasma_frequency_eV": 1.86, "highest_plasma_frequency_eV": 2.42, "resistivity_times_mean_free_path_along_best_axis_1e-16_ohm_m2": 19.0, "resistivity_times_mean_free_path_along_worst_axis_1e-16_ohm_m2": 28.9}, "structure": {"cell": {"a": 5.906, "b": 11.73, "c": 4.59}, "sites": [["Zr", "2a", 0, 0, 0], ["Zr", "4g", 0.0972, 0.2687, 0], ["Zr", "4h", 0.1782, 0.6136, 0.5], ["Cu", "2c", 0, 0.5, 0], ["Al", "4h", 0.165, 0.8647, 0.5]], "relaxed_in": "r²SCAN", "starting_structure": "a calculated one from the Alexandria database"}, "ground_state": {"method": "r²SCAN", "program": "dft", "energy_above_hull_meV_per_atom": 83, "magnetic_order": "none"}, "notes_on_the_results": {"notes": ["The plasma frequency is 2.42 eV along a, 2.16 along b and 1.86 along c, with a root mean square of 2.16. On their own k-mesh, these sums have 0.86 states per eV and atom at the Fermi level.", "The resistivity times λ is 19.0 × 10⁻¹⁶ Ω m² along a, 23.3 along b and 28.9 along c, with a harmonic mean of 23.0."]}, "run_times": {"this_property": ["r²SCAN single point with band energies, 10 runs (16 atoms, 168 k-points): from 11 s (bands at 54 k-points) to 50 s (bands at 1,002 k-points) on 16 vCPUs, summing to 5.0 min.", "BoltzTraP2, band interpolation and Boltzmann transport, 5 runs (16 atoms, 11 bands): from 3 s (54 irreducible k-points) to 25 s (2,004 irreducible k-points) on 4 vCPUs (AMD EPYC), summing to 40 s.", "Together these used 82 vCPU-minutes."]}}